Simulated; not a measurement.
{"formula": "Mg2AuGaSe4", "space_group": "I-42m", "property": "lattice thermal conductivity", "of": {"temperature_K": 300}, "method": {"name": "harmonic phonons by finite displacements in r²SCAN+rVV10", "program": "Our DFT code for the forces and phonopy 4.13 for the interpolation, with our own scripts for the force constants and sums", "known_error": "In our tests of r²SCAN, 11 of 136 crystals with a measured structure had an imaginary mode, and in 7 crystals whose lowest mode was at 20i to 73i cm⁻¹, VASP's lay within 9 cm⁻¹ of it."}, "notes": ["Wavevectors q are in the reciprocal axes of the conventional cell.", "The values leave out spin–orbit coupling.", "The remaining notes are on the crystal's structure and ground state.", "The gap in r²SCAN+rVV10 is typically 20 to 30% too narrow, by our tests."], "values": {"conductivity_W_per_m_K": null}, "structure": {"cell": {"a": 5.939, "c": 11.346}, "sites": [["Mg", "4d", 0, 0.5, 0.25], ["Au", "2a", 0, 0, 0], ["Ga", "2b", 0, 0, 0.5], ["Se", "8i", 0.2343, 0.2343, 0.3778]], "relaxed_in": "r²SCAN+rVV10", "starting_structure": "a calculated one from the Alexandria database"}, "ground_state": {"method": "r²SCAN+rVV10", "program": "our DFT code", "energy_above_hull_meV_per_atom": 77, "magnetic_order": "none"}, "notes_on_the_results": {"notes": ["No conductivity was calculated, since the Boltzmann equation needs every phonon to be real.", "There are imaginary modes at 3 of the 4 wavevectors that were calculated. The lowest calculated mode is 14i cm⁻¹ at the zone-boundary point q = (0, 0, 1). It has 90% of its kinetic energy on Au, and moves the atoms mostly along c. Au moves furthest. So the crystal would probably distort at 0 K, unless zero-point motion prevents it. Heat can make such a structure stable, which harmonic phonons can't show."]}, "run_times": {"this_property": ["Our DFT code, r²SCAN+rVV10 single point, 11 runs (8 atoms, 128 k-points): 12 to 31 s each on 4 vCPUs (AMD EPYC), summing to 4.2 min.", "Our DFT code, r²SCAN+rVV10 single point, 24 runs (16 atoms, 64 k-points): 14 to 23 s each on 16 vCPUs (AMD EPYC), summing to 6.9 min.", "Our DFT code, r²SCAN DFPT permittivity and Born charges with their ground state (8 atoms, 147 k-points, further k-points of its own for the field's response): 30 s on 16 vCPUs (AMD EPYC).", "phonopy, phonon spectrum and thermal properties from given force constants (8 atoms): 3 s on 4 vCPUs (AMD EPYC).", "phonopy, phonon density of states from given force constants (8 atoms): 2 s on 4 vCPUs (AMD EPYC).", "Together these used 2.2 vCPU-hours."]}}